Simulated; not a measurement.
{"formula": "Pd2AgAu3In3", "space_group": "P-62m", "property": "plasma frequency and Fermi velocity", "method": {"name": "r²SCAN", "program": "The DFT code and BoltzTraP2 26.3.1", "known_error": "In our tests on 28 metals, its plasma frequencies missed the measured ones by 13% in the median and were mostly too high, most of all in the magnets Fe and FeSn, at 1.7 and 2.6 times the measured."}, "notes": ["BoltzTraP2 interpolated the bands from 304 irreducible k-points. The sums over the Fermi surface are at 300 K, without spin–orbit coupling. The plasma frequency is Drude's, unscreened. All electrons are taken to have one mean free path λ, which isn't calculated. Correlations that make electrons heavier are left out."], "structure": {"cell": {"a": 7.9, "c": 3.021}, "sites": [["Pd", "2c", "1/3", "2/3", 0], ["Ag", "1b", 0, 0, 0.5], ["Au", "3f", 0.2974, 0, 0], ["In", "3g", 0.6234, 0, 0.5]], "relaxed_in": "r²SCAN", "starting_structure": "a calculated one from the Alexandria database"}, "values": {"plasma_frequency_eV": 6.34, "rms_fermi_velocity_1e5_m_per_s": 10.2, "resistivity_times_mean_free_path_1e-16_ohm_m2": 13.0, "lowest_plasma_frequency_eV": 5.97, "highest_plasma_frequency_eV": 6.52, "resistivity_times_mean_free_path_along_best_axis_1e-16_ohm_m2": 12.7, "resistivity_times_mean_free_path_along_worst_axis_1e-16_ohm_m2": 13.2}, "ground_state": {"method": "r²SCAN", "program": "dft", "energy_above_hull_meV_per_atom": 102, "magnetic_order": "none"}, "notes_on_the_results": {"notes": ["The plasma frequency is 6.52 eV in the ab plane and 5.97 along c, with a root mean square of 6.34. On their own k-mesh, these sums have 0.27 states per eV and atom at the Fermi level.", "The resistivity times λ is 13.2 × 10⁻¹⁶ Ω m² in the ab plane and 12.7 along c, with a harmonic mean of 13.0."]}, "run_times": {"this_property": ["r²SCAN single point with band energies (9 atoms, 325 k-points, bands at 56 k-points): 51 s on 4 vCPUs (Intel Xeon).", "r²SCAN single point with band energies, 4 runs (9 atoms, 325 k-points): from 19 s (bands at 144 k-points) to 56 s (bands at 320 k-points) on 16 vCPUs (Intel Xeon), summing to 2.5 min.", "BoltzTraP2, band interpolation and Boltzmann transport, 3 runs (9 atoms, 6 bands): from 12 s (144 irreducible k-points) to 14 s (56 irreducible k-points) on 4 vCPUs (Intel Xeon), summing to 39 s.", "Together these used 46 vCPU-minutes."]}}